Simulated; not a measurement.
{"formula": "La2CuInS5", "space_group": "Pnma", "property": "band gap", "method": {"name": "HSE06, without phonons or spin–orbit coupling, but for the values that name the coupling", "program": "dft", "known_error": "In our tests on 80 compounds of Cu or Ag, HSE06 missed the measured gap by 0.35 eV on average, and was usually too narrow."}, "notes": ["HSE06's band edges were sought on its k-mesh, at points where the ground state's bands lie at or near their edges, and where its own levels pointed to a narrower gap. So a place that symmetry doesn't fix is usually taken from those bands, and is only rough.", "Coordinates of k are in the reciprocal axes of the conventional cell."], "structure": {"cell": {"a": 11.605, "b": 3.963, "c": 16.915}, "sites": [["La", "4c", 0.0194, 0.25, 0.1784], ["La", "4c", 0.364, 0.25, 0.0925], ["Cu", "4c", 0.4134, 0.25, 0.4986], ["In", "4c", 0.3052, 0.25, 0.8609], ["S", "4c", 0.0127, 0.25, 0.694], ["S", "4c", 0.1018, 0.25, 0.9278], ["S", "4c", 0.1132, 0.25, 0.4617], ["S", "4c", 0.2594, 0.25, 0.273], ["S", "4c", 0.3182, 0.25, 0.6154]], "relaxed_in": "r²SCAN", "starting_structure": "a calculated one from the Materials Project"}, "values": {"band_gap_eV": 1.84, "gap_type": "indirect, but nearly direct", "valence_top_at": "Γ", "conduction_bottom_at": "near k = (0, 0, 0.33)", "least_direct_gap_eV": 1.87, "least_direct_gap_at": "Γ", "band_gap_with_spin_orbit_eV": 1.83}, "ground_state": {"method": "r²SCAN", "program": "dft", "energy_above_hull_meV_per_atom": 0, "band_gap_eV": 1.17, "magnetic_order": "none"}, "notes_on_the_results": {"notes": ["At their nearest, the two edges' k-points lie 0.12 Å⁻¹ apart.", "The gap with spin–orbit coupling is HSE06's, less the 0.01 eV that the coupling takes from the gap in r²SCAN on this structure."]}, "run_times": {"this_property": ["HSE06 single point with band energies (36 atoms, 12 k-points, bands at 4 k-points): 44 s on 32 vCPUs (AMD EPYC).", "r²SCAN+SOC single point with band energies (36 atoms, 12 k-points, with a search for the band edges over many further k-points): 1.9 min on 16 vCPUs (AMD EPYC).", "Together these used 54 vCPU-minutes.", "Of these, the runs added for a study of the band edges with spin–orbit coupling (methods run: r²SCAN+SOC) used 30 vCPU-minutes.", "A calculation may also rest on runs that weren't added for it."]}}